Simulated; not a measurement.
{"formula": "C32H28N4NiO8", "space_group": "P-1", "property": "effective masses", "method": {"name": "r²SCAN+rVV10 without spin–orbit coupling or phonons, as the bare bands' conductivity masses, averaged over each edge's carriers at 300 K", "program": "The DFT code and BoltzTraP2 26.3.1"}, "notes": ["A carrier's mass is the harmonic mean over directions.", "The distance to the next band is the least at one k-point, among the states within 0.1 eV of the edge.", "A density-of-states mass is that of one band with both spins which would hold as many carriers.", "The moments are held in their order, which a real crystal may have lost at 300 K. Another order, even of nearly the same energy, can halve or double a heavy mass.", "Values are capped at 50 mₑ. A heavier mass is only rough, and the interpolation's noise can make it far too light.", "Coordinates of k are in the reciprocal axes of the conventional cell.", "The remaining notes are on the crystal's structure and ground state.", "Without a U, the gap in r²SCAN+rVV10 of a compound with moments on an open d shell can be several times too narrow.", "r²SCAN+rVV10 can choose the wrong magnetic order, or give one to a crystal that really has none."], "caution": "Some of these results are doubtful; see the notes after them.", "structure": {"cell": {"a": 7.457, "b": 10.567, "c": 10.661, "alpha": 61.64, "beta": 88.8, "gamma": 74.69}, "sites": [["N", "2i", 0.0626, 0.697, 0.6409], ["N", "2i", 0.1126, 0.1697, 0.8667], ["H", "2i", 0.0817, 0.3781, 0.4606], ["H", "2i", 0.0641, 0.7163, 0.7264], ["H", "2i", 0.139, 0.664, 0.2084], ["H", "2i", 0.0755, 0.9441, 0.6506], ["H", "2i", 0.1561, 0.3977, 0.2953], ["H", "2i", 0.1711, 0.8852, 0.2617], ["H", "2i", 0.1807, 0.4695, 0.0111], ["H", "2i", 0.1244, 0.0632, 0.1654], ["H", "2i", 0.2525, 0.1105, 0.6471], ["H", "2i", 0.3545, 0.4822, 0.6834], ["H", "2i", 0.3742, 0.0175, 0.9306], ["H", "2i", 0.4587, 0.2504, 0.0729], ["H", "2i", 0.4713, 0.7922, 0.4185], ["H", "2i", 0.4574, 0.7882, 0.1839], ["Ni", "1a", 0, 0, 0], ["C", "2i", 0.0332, 0.4086, 0.351], ["C", "2i", 0.0118, 0.3138, 0.7936], ["C", "2i", 0.0913, 0.431, 0.7252], ["C", "2i", 0.1588, 0.7574, 0.5307], ["C", "2i", 0.1773, 0.7543, 0.9336], ["C", "2i", 0.2036, 0.9464, 0.6012], ["C", "2i", 0.2649, 0.8562, 0.5355], ["C", "2i", 0.2856, 0.3947, 0.7325], ["C", "2i", 0.2995, 0.1359, 0.8717], ["C", "2i", 0.3023, 0.0396, 0.5989], ["C", "2i", 0.3207, 0.4825, 0.0063], ["C", "2i", 0.3442, 0.6233, 0.9654], ["C", "2i", 0.3911, 0.245, 0.806], ["C", "2i", 0.4258, 0.8608, 0.4696], ["C", "2i", 0.4684, 0.0459, 0.5329], ["C", "2i", 0.4757, 0.3599, 0.0409], ["O", "2i", 0.0247, 0.7616, 0.8775], ["O", "2i", 0.1804, 0.9664, 0.1668], ["O", "2i", 0.1626, 0.731, 0.4285], ["O", "2i", 0.2023, 0.8481, 0.9681]], "relaxed_in": "r²SCAN+rVV10", "starting_structure": "a measured one from the Crystallography Open Database"}, "values": {"electron_mass_mₑ": 3.1, "electron_masses_by_direction_mₑ": {"at 2° from a": 1.1, "at 12° from the normal to the ac plane": 22, "at 12° from c": "over 50"}, "electron_mass_within_layers_mₑ": 2.5, "electron_density_of_states_mass_mₑ": 4.3, "effective_density_of_conduction_states_at_300_K_per_cm3": 2.2e+20, "conduction_bottom_at": "zone-boundary point k = (0, 0, 0.5)", "distance_to_the_next_conduction_band_of_its_spin_eV": 0.45, "distance_to_the_conduction_bottom_of_the_other_spin_eV": 0.0, "hole_mass_mₑ": "over 50", "hole_masses_by_direction_mₑ": {"at 17° from [11−1]": "over 50", "at 24° from the normal to the bc plane": "over 50", "at 12° from c": "over 50"}, "hole_mass_within_layers_mₑ": "over 50", "hole_density_of_states_mass_mₑ": 11, "effective_density_of_valence_states_at_300_K_per_cm3": 8.7e+20, "valence_top_at": "zone-boundary point k = (0, 0.5, 0)", "distance_to_the_next_valence_band_of_its_spin_eV": 0.44, "distance_to_the_valence_top_of_the_other_spin_eV": 0.34}, "ground_state": {"method": "r²SCAN+rVV10", "program": "dft", "energy_above_hull_meV_per_atom": 162, "magnetic_order": "ferromagnetic", "kind_of_order_is_decided_in_this_method": false}, "notes_on_the_results": {"notes": ["Electrons, whose edge lies at the zone-boundary point k = (0, 0, 0.5): 1.11 mₑ at 2° from a, 21.7 at 12° from the normal to the ac plane and 63 at 12° from c, with a harmonic mean of 3.10. Within the layers the mass runs from 1.33 mₑ at 25° from a to 21.9 at 18° from the normal to the ac plane, with a harmonic mean of 2.51. Their density-of-states mass, that of one band with both spins which would hold as many carriers as all their valleys do, is 4.30 mₑ. At the edge's own wavevector, the next band of its spin lies 0.55 eV higher. Among the states within 0.1 eV of the edge, that vertical distance falls to about 0.45 eV. The other spin's edge lies at about the same level.", "The valence band comes within 0.02 eV of its top at the zone-boundary point k = (0, 0, 0.5) too.", "Holes, whose edge lies at the zone-boundary point k = (0, 0.5, 0): 110 mₑ at 17° from [11−1], 220 at 24° from the normal to the bc plane and 420 at 12° from c, with a harmonic mean of 190. Within the layers the mass runs from 110 mₑ at 19° from [11−1] to 270 at 15° from [1−10], with a harmonic mean of 160. Their band comes within 0.02 eV of that edge at the zone-boundary point k = (0, 0, 0.5), where the gap counts as direct. Their density-of-states mass, that of one band with both spins which would hold as many carriers as all their valleys do, is 10.7 mₑ. At the edge's own wavevector, the next band of its spin lies 0.53 eV lower. Among the states within 0.1 eV of the edge, that vertical distance falls to about 0.44 eV. The other spin's edge lies about 0.34 eV lower.", "The gap of these bands, 2.16 eV, is well under HSE06's, 3.60, but HSE06 can overstate the gaps of such compounds, so either may be the nearer.", "The remaining notes are on the crystal's structure and ground state.", "Its volume ends 6% smaller than in the measured structure from which it began. The calculation leaves out thermal and zero-point expansion.", "The magnetic order is undecided, since the lowest states are too close to rank with confidence. The spins lie 7.5 Å or more apart and hardly couple, so they would be paramagnetic at all but the lowest temperatures."], "on_the_method": {"known_error": "We have no test on magnets or on bands as narrow as its electrons' and holes', whose masses depend strongly on the functional, and whose real carriers often hop as small polarons."}}, "run_times": {"this_property": ["r²SCAN+rVV10 single point with band energies, 5 runs (73 atoms, 64 k-points, spin-polarised): from 69 s (bands at 42 k-points) to 2.9 min (bands at 320 k-points) on 16 vCPUs (AMD EPYC), summing to 11 min.", "BoltzTraP2, band interpolation and Boltzmann transport (73 atoms, 5 bands, 550 irreducible k-points): 3 s on 4 vCPUs (AMD EPYC).", "Together these used 3.0 vCPU-hours."]}}